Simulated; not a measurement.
{"formula": "Cu2Fe3V(PO4)6", "space_group": "P1", "property": "effective masses", "method": {"name": "r²SCAN+U without spin–orbit coupling or phonons, as the bare bands' conductivity masses, averaged over each edge's carriers at 300 K", "program": "The DFT code and BoltzTraP2 26.3.1"}, "notes": ["A carrier's mass is the harmonic mean over directions.", "The distance to the next band is the least at one k-point, among the states within 0.1 eV of the edge.", "A density-of-states mass is that of one band with both spins which would hold as many carriers.", "The moments are held in their order, which a real crystal may have lost at 300 K. Another order, even of nearly the same energy, can halve or double a heavy mass.", "Values are capped at 50 mₑ. A heavier mass is only rough, and the interpolation's noise can make it far too light.", "These masses can depend strongly on the U, and with the same U two codes differed by a quarter in one of our tests. Real carriers in such a crystal may hop as small polarons, which are left out.", "Coordinates of k are in the reciprocal axes of the conventional cell.", "The remaining notes are on the crystal's structure and ground state.", "r²SCAN binds monovalent Cu in oxides too weakly against divalent Cu and the metal, by about 0.1 eV for each Cu atom in our test against measurement. So it makes Cu₂O unstable against CuO and Cu, though the real one is stable.", "r²SCAN+U can choose the wrong magnetic order, or give one to a crystal that really has none."], "caution": "Some of these results are doubtful; see the notes after them.", "values": {"electron_mass_mₑ": 17, "electron_masses_by_direction_mₑ": {"at 15° from b": 7.7, "at 20° from the normal to the bc plane": 26, "at 6° from the normal to the ab plane": "over 50"}, "electron_density_of_states_mass_mₑ": 6.6, "effective_density_of_conduction_states_at_300_K_per_cm3": 4.2e+20, "conduction_bottom_at": "zone-boundary point k = (0.5, −0.5, 0)", "distance_to_the_next_conduction_band_of_its_spin_eV": 0.28, "distance_to_the_conduction_bottom_of_the_other_spin_eV": 0.33, "hole_mass_mₑ": 12, "hole_masses_by_direction_mₑ": {"at 7° from b": 5.8, "at 15° from the normal to the bc plane": 17, "at 7° from the normal to the ab plane": "over 50"}, "hole_density_of_states_mass_mₑ": 5.5, "effective_density_of_valence_states_at_300_K_per_cm3": 3.2e+20, "valence_top_at": "zone-boundary point k = (0.5, 0, −0.5)", "distance_to_the_next_valence_band_of_its_spin_eV": 0.47, "distance_to_the_valence_top_of_the_other_spin_eV": 0.36}, "structure": {"cell": {"a": 8.277, "b": 8.281, "c": 8.544, "alpha": 117.94, "beta": 92.34, "gamma": 118.22}, "sites": [["Cu", "1a", 0, 0, 0], ["Cu", "1a", 0.4955, 0.0005, 0.497], ["Fe", "1a", 0.3627, 0.2908, 0.6463], ["Fe", "1a", 0.639, 0.7083, 0.3466], ["Fe", "1a", 0.8576, 0.2905, 0.1474], ["V", "1a", 0.1398, 0.7034, 0.8441], ["P", "1a", 0.0553, 0.7857, 0.5305], ["P", "1a", 0.2475, 0.4792, 0.0332], ["P", "1a", 0.4513, 0.2001, 0.2422], ["P", "1a", 0.5469, 0.792, 0.7457], ["P", "1a", 0.758, 0.5242, 0.9657], ["P", "1a", 0.9448, 0.2074, 0.4646], ["O", "1a", 0.0226, 0.5688, 0.3864], ["O", "1a", 0.0823, 0.8229, 0.73], ["O", "1a", 0.0849, 0.299, 0.0507], ["O", "1a", 0.1046, 0.1897, 0.5259], ["O", "1a", 0.17, 0.5876, 0.967], ["O", "1a", 0.2495, 0.0162, 0.0771], ["O", "1a", 0.2536, 0.9685, 0.551], ["O", "1a", 0.3192, 0.3714, 0.886], ["O", "1a", 0.3749, 0.7965, 0.8177], ["O", "1a", 0.4008, 0.6729, 0.2246], ["O", "1a", 0.4428, 0.1671, 0.4063], ["O", "1a", 0.4824, 0.4183, 0.2986], ["O", "1a", 0.5073, 0.5684, 0.6726], ["O", "1a", 0.542, 0.8328, 0.5887], ["O", "1a", 0.6, 0.3382, 0.7741], ["O", "1a", 0.606, 0.1722, 0.1705], ["O", "1a", 0.7027, 0.6572, 0.1178], ["O", "1a", 0.7413, 0.9664, 0.9101], ["O", "1a", 0.745, 0.0422, 0.4563], ["O", "1a", 0.842, 0.4274, 0.0259], ["O", "1a", 0.8867, 0.8043, 0.4934], ["O", "1a", 0.9188, 0.6963, 0.9298], ["O", "1a", 0.9365, 0.1773, 0.2748], ["O", "1a", 0.9938, 0.4417, 0.6242]], "relaxed_in": "r²SCAN+U (U = 2.5 eV on Fe and 1 eV on V)", "starting_structure": "a calculated one from the Materials Project"}, "ground_state": {"method": "r²SCAN+U", "program": "dft", "energy_above_hull_meV_per_atom": 50, "magnetic_order": "ferrimagnetic"}, "notes_on_the_results": {"notes": ["Electrons, whose edge lies at the zone-boundary point k = (0.5, −0.5, 0): 7.65 mₑ at 15° from b, 25.6 at 20° from the normal to the bc plane and 110 at 6° from the normal to the ab plane, with a harmonic mean of 16.8. Their density-of-states mass, that of one band with both spins which would hold as many carriers as all their valleys do, is 6.56 mₑ. At the edge's own wavevector, the next band of its spin lies 0.38 eV higher. Among the states within 0.1 eV of the edge, that vertical distance falls to about 0.28 eV. The other spin's edge lies about 0.33 eV higher.", "Holes, whose edge lies at the zone-boundary point k = (0.5, 0, −0.5): 5.81 mₑ at 7° from b, 16.6 at 15° from the normal to the bc plane and 53 at 7° from the normal to the ab plane, with a harmonic mean of 11.9. Their density-of-states mass, that of one band with both spins which would hold as many carriers as all their valleys do, is 5.47 mₑ. At the edge's own wavevector, the next band of its spin lies 0.70 eV lower. Among the states within 0.1 eV of the edge, that vertical distance falls to about 0.47 eV. The other spin's edge lies about 0.36 eV lower.", "HSE06 puts the conduction bottom in the other spin, so the electrons' masses may differ from these.", "The gap of these bands, 0.68 eV, is well under HSE06's, 2.40, but HSE06 can overstate the gaps of such compounds, so either may be the nearer.", "The remaining notes are on the crystal's structure and ground state.", "The crystal's relaxation began in space group R3 with 36 atoms in the primitive cell, and didn't keep that symmetry.", "The crystal has moments on Cu, which has no U, and in our tests on such compounds the gap in r²SCAN+U was typically a third of HSE06's."], "on_the_method": {"known_error": "We have no test on magnets or on bands as narrow as its electrons' and holes', whose masses depend strongly on the functional and the U, and whose real carriers often hop as small polarons."}}, "run_times": {"this_property": ["r²SCAN+U single point with band energies, 4 runs (36 atoms, 5×5×5 k-mesh, spin-polarised): from 2.8 min (bands at 63 k-points) to 7.9 min (bands at 320 k-points) on 16 vCPUs (AMD EPYC), summing to 23 min.", "BoltzTraP2, band interpolation and Boltzmann transport (36 atoms, 8 bands, 318 irreducible k-points): 4 s on 4 vCPUs (AMD EPYC).", "Together these used 6.2 vCPU-hours."]}}